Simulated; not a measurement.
{"material": "amorphous Ga₀.₆Y₀.₄O₁.₂₉N₀.₁₄ on 4H-SiC", "family": "amorphous insulators on GaN and silicon carbide", "design": {"channel": "4H-SiC", "host": "Ga", "guest": "Y", "share": 0.4, "nitrogen": 0.1}, "what": "one cell of amorphous Ga₀.₆Y₀.₄O₁.₂₉N₀.₁₄", "formula": "Ga28Y19N7O60", "method": "Quenched from the melt with the learned potential PET-MAD, which also gave the vibrations, and relaxed with its cell in r²SCAN (our DFT code). The gap with vibrations is from one snapshot, so its difference from the gap at rest is noisy. A gap is at Γ. It passes over one filled level for every 20 anions, and up to as many empty ones that are spread over fewer than ten atoms. The optical permittivity is from r²SCAN in VASP.", "check_against_measurements": {"summary": "Barriers for holes were compared with 18 photoemission values from three groups, mostly of simple oxides on GaN. A change of insulator within one group's values was 0.63 eV off, against 1.03 eV for predicting no change, but among the metal oxides alone it was hardly better than predicting no change. Barriers for electrons failed the same check (1.6 eV off, no better than no change), and oxynitrides, the interface's own dipole and the other properties are unchecked.", "properties": {"barrier for holes": {"bar": "missed, with an error in a change of 0.63 eV, where 0.5 was allowed and predicting no change gives 1.03", "least_change_taken_as_resolved": "0.65 eV"}}, "failed": {"barrier for electrons": "an error in a change of 1.63 eV, against a bar of 0.50 and 1.60 for predicting no change"}}, "known_limit": "Against 12 measured cases on GaN and SiC, ten of this method's conduction edges were within about 0.8 eV, as often high as low. MgO's was about 3 eV too low, and that of an oxide of Al and Ti 1.5 eV too high. So a change in the barrier for electrons between insulators was no better than predicting none.", "caveats": ["By our own rule, a cell is partly crystallised if its cations' strongest Bragg peak is over half a perfect crystal's. Glassy ones have 0.15 to 0.4 of it, and some lie between.", "The hybrid's gaps of these glasses can miss those of real films by about 2 eV either way. Silica's is 9.9 eV against a measured 8.9 (Afanas'ev and Stesmans, 2000), and MgO's barriers on GaN are 2.3 eV for holes and 0.1 for electrons, against a measured 1.2 and 2.8 (Supardan and colleagues, 2019)."], "quench_ps": 13.8, "partly_crystallised": false, "density_g_cm3": 4.966, "optical_permittivity_zz": 3.611, "gap_ev": {"r2scan": 3.108, "hse06": 4.081, "dielectric_dependent_pbe0": 5.051, "dielectric_dependent_pbe0_with_vibrations": 4.862}, "cations": {"Ga": {"anions_around": 4.143, "median_bond_angstrom": 1.878}, "Y": {"anions_around": 6.421, "median_bond_angstrom": 2.32}}, "largest_force_left_ev_angstrom": 0.033, "structure_from_learned_potential": {"lattice_angstrom": [[11.601, 0.0, 0.0], [0.0, 11.601, 0.0], [0.0, 0.0, 11.601]], "sites_fractional": [["O", 0.1115, 0.9066, 0.5079], ["O", 0.8628, 0.9508, 0.152], ["Y", 0.6244, 0.772, 0.9106], ["Ga", 0.6861, 0.7161, 0.2099], ["Ga", 0.8003, 0.4274, 0.8809], ["O", 0.2253, 0.0959, 0.7717], ["O", 0.1935, 0.0592, 0.0929], ["Ga", 0.8936, 0.8841, 0.3033], ["Ga", 0.1814, 0.2358, 0.6977], ["O", 0.8397, 0.8271, 0.8804], ["Ga", 0.3358, 0.4306, 0.8171], ["N", 0.5585, 0.7346, 0.3063], ["O", 0.469, 0.7168, 0.0318], ["Ga", 0.0864, 0.7473, 0.1547], ["Ga", 0.3808, 0.1559, 0.7845], ["Ga", 0.7338, 0.2355, 0.6911], ["Y", 0.9619, 0.3453, 0.59], ["N", 0.9948, 0.1697, 0.169], ["Ga", 0.1522, 0.2124, 0.1259], ["O", 0.0933, 0.6035, 0.2443], ["O", 0.4608, 0.699, 0.7881], ["O", 0.0572, 0.9434, 0.748], ["Y", 0.4982, 0.5266, 0.031], ["Ga", 0.0522, 0.3544, 0.9106], ["O", 0.4138, 0.6791, 0.5157], ["O", 0.8229, 0.7421, 0.3025], ["O", 0.1046, 0.1912, 0.5681], ["Ga", 0.9723, 0.8083, 0.7907], ["O", 0.6815, 0.3999, 0.9768], ["Y", 0.3814, 0.0285, 0.0418], ["O", 0.4603, 0.0351, 0.724], ["O", 0.2646, 0.5344, 0.7148], ["Y", 0.4841, 0.831, 0.6309], ["O", 0.1488, 0.244, 0.9685], ["O", 0.3056, 0.418, 0.4732], ["Y", 0.1905, 0.2645, 0.4091], ["Ga", 0.8841, 0.1934, 0.0367], ["N", 0.054, 0.8772, 0.2537], ["O", 0.7101, 0.8069, 0.0798], ["O", 0.5081, 0.4949, 0.606], ["O", 0.6748, 0.6107, 0.8096], ["O", 0.8556, 0.1883, 0.5994], ["O", 0.3924, 0.2084, 0.4064], ["Ga", 0.0286, 0.0027, 0.1496], ["Y", 0.8107, 0.5836, 0.6684], ["O", 0.6321, 0.8859, 0.7561], ["O", 0.5699, 0.401, 0.3649], ["O", 0.9034, 0.3287, 0.954], ["N", 0.0937, 0.6987, 0.8226], ["Y", 0.9731, 0.0244, 0.5761], ["Y", 0.9074, 0.5772, 0.2333], ["Ga", 0.556, 0.2996, 0.9297], ["Y", 0.2062, 0.5094, 0.1282], ["O", 0.2955, 0.8458, 0.6476], ["Y", 0.6872, 0.0103, 0.1144], ["O", 0.6507, 0.1808, 0.8151], ["O", 0.2148, 0.0798, 0.3414], ["O", 0.9151, 0.0908, 0.9259], ["O", 0.0362, 0.9031, 0.0179], ["Ga", 0.002, 0.6158, 0.9381], ["Ga", 0.5371, 0.5553, 0.7544], ["O", 0.2197, 0.3259, 0.2173], ["Ga", 0.5888, 0.0313, 0.8187], ["O", 0.5644, 0.9718, 0.9667], ["O", 0.8837, 0.3955, 0.2039], ["O", 0.4093, 0.1624, 0.1738], ["O", 0.277, 0.8184, 0.3681], ["O", 0.889, 0.0042, 0.4044], ["N", 0.3312, 0.2938, 0.7131], ["O", 0.083, 0.4864, 0.9875], ["Y", 0.3807, 0.7328, 0.2192], ["O", 0.7609, 0.4876, 0.4974], ["Ga", 0.1614, 0.9312, 0.3576], ["Ga", 0.3192, 0.5564, 0.5581], ["Ga", 0.8823, 0.8302, 0.0333], ["Y", 0.4184, 0.3432, 0.2529], ["O", 0.5185, 0.3495, 0.0984], ["O", 0.9888, 0.5245, 0.6283], ["Ga", 0.2225, 0.9337, 0.7499], ["Y", 0.0891, 0.0513, 0.916], ["O", 0.7697, 0.2457, 0.3494], ["Ga", 0.1105, 0.6022, 0.6893], ["O", 0.789, 0.3814, 0.7248], ["Ga", 0.2251, 0.7875, 0.5159], ["O", 0.7863, 0.982, 0.6068], ["O", 0.0668, 0.3267, 0.7555], ["O", 0.8899, 0.5505, 0.8484], ["Ga", 0.7479, 0.8398, 0.6494], ["Y", 0.7131, 0.073, 0.458], ["O", 0.4426, 0.1773, 0.9292], ["Ga", 0.9231, 0.2653, 0.2866], ["O", 0.3853, 0.5332, 0.1961], ["N", 0.9514, 0.688, 0.0757], ["Y", 0.701, 0.365, 0.1699], ["O", 0.635, 0.2468, 0.5571], ["O", 0.8868, 0.763, 0.6614], ["O", 0.7032, 0.5606, 0.1762], ["O", 0.5458, 0.9493, 0.4901], ["Y", 0.4525, 0.3195, 0.5548], ["O", 0.0118, 0.3219, 0.404], ["O", 0.6603, 0.7217, 0.5826], ["O", 0.7381, 0.1888, 0.0979], ["Ga", 0.5474, 0.8908, 0.3442], ["Ga", 0.7002, 0.3524, 0.4473], ["Ga", 0.3713, 0.0822, 0.3033], ["O", 0.282, 0.9106, 0.8971], ["O", 0.6587, 0.9937, 0.2932], ["O", 0.2312, 0.7162, 0.0918], ["Y", 0.5852, 0.6026, 0.4552], ["O", 0.1776, 0.6426, 0.5459], ["N", 0.4935, 0.4294, 0.8495], ["O", 0.4251, 0.9416, 0.2338], ["O", 0.3125, 0.5204, 0.9567], ["Y", 0.3, 0.7141, 0.9061]]}, "structure_after_r2scan": {"lattice_angstrom": [[11.767, 0.007, 0.083], [0.007, 11.491, -0.515], [0.083, -0.515, 11.646]], "sites_fractional": [["O", 0.108, 0.8994, 0.5034], ["O", 0.8595, 0.9593, 0.159], ["Y", 0.6219, 0.775, 0.9118], ["Ga", 0.6885, 0.7211, 0.2069], ["Ga", 0.7991, 0.4383, 0.8888], ["O", 0.2228, 0.0879, 0.7732], ["O", 0.1959, 0.069, 0.0858], ["Ga", 0.8982, 0.8887, 0.2977], ["Ga", 0.1754, 0.2228, 0.7], ["O", 0.8347, 0.8302, 0.8842], ["Ga", 0.3352, 0.4255, 0.8102], ["N", 0.5637, 0.7294, 0.3071], ["O", 0.4699, 0.7148, 0.0295], ["Ga", 0.091, 0.7443, 0.1564], ["Ga", 0.3746, 0.1484, 0.7769], ["Ga", 0.728, 0.2402, 0.6925], ["Y", 0.9627, 0.3309, 0.5969], ["N", 0.9918, 0.1769, 0.1649], ["Ga", 0.1472, 0.2203, 0.13], ["O", 0.0892, 0.6028, 0.2332], ["O", 0.4599, 0.7, 0.7866], ["O", 0.0549, 0.9392, 0.7497], ["Y", 0.4999, 0.5247, 0.0265], ["Ga", 0.0428, 0.3576, 0.9175], ["O", 0.4154, 0.678, 0.508], ["O", 0.8262, 0.7468, 0.2956], ["O", 0.1016, 0.1825, 0.5666], ["Ga", 0.9678, 0.8099, 0.7937], ["O", 0.6738, 0.4026, 0.9691], ["Y", 0.3791, 0.037, 0.0242], ["O", 0.4614, 0.0226, 0.7313], ["O", 0.2681, 0.5366, 0.7183], ["Y", 0.4839, 0.8308, 0.6345], ["O", 0.1451, 0.2614, 0.98], ["O", 0.312, 0.4131, 0.4757], ["Y", 0.1938, 0.2648, 0.4131], ["Ga", 0.8836, 0.205, 0.0353], ["N", 0.0569, 0.888, 0.2458], ["O", 0.7058, 0.8124, 0.0824], ["O", 0.4986, 0.4983, 0.5991], ["O", 0.6717, 0.6074, 0.8096], ["O", 0.8492, 0.1809, 0.6038], ["O", 0.3987, 0.2104, 0.4034], ["Ga", 0.0273, 0.0092, 0.1486], ["Y", 0.8114, 0.5785, 0.6717], ["O", 0.6349, 0.8834, 0.7611], ["O", 0.5856, 0.397, 0.343], ["O", 0.8984, 0.3585, 0.9845], ["N", 0.0928, 0.705, 0.8195], ["Y", 0.9719, 0.0159, 0.5837], ["Y", 0.9064, 0.5807, 0.2169], ["Ga", 0.5527, 0.2986, 0.9162], ["Y", 0.212, 0.5041, 0.1209], ["O", 0.2956, 0.8504, 0.6365], ["Y", 0.6806, 0.0156, 0.1289], ["O", 0.6447, 0.1827, 0.8123], ["O", 0.2219, 0.0762, 0.3429], ["O", 0.924, 0.1315, 0.8993], ["O", 0.0198, 0.9253, 0.0048], ["Ga", 0.0076, 0.6242, 0.9321], ["Ga", 0.5358, 0.5534, 0.7509], ["O", 0.2253, 0.3277, 0.2251], ["Ga", 0.5891, 0.0311, 0.8237], ["O", 0.5649, 0.98, 0.9711], ["O", 0.8665, 0.3997, 0.2349], ["O", 0.4235, 0.1512, 0.1742], ["O", 0.2668, 0.8064, 0.3604], ["O", 0.8953, 0.0041, 0.4125], ["N", 0.3234, 0.2816, 0.708], ["O", 0.0905, 0.5, 0.9774], ["Y", 0.3865, 0.7342, 0.2192], ["O", 0.7473, 0.4846, 0.5075], ["Ga", 0.162, 0.9303, 0.3589], ["Ga", 0.329, 0.5578, 0.562], ["Ga", 0.8799, 0.8356, 0.0347], ["Y", 0.4212, 0.3417, 0.2491], ["O", 0.5155, 0.3472, 0.0885], ["O", 0.9913, 0.5151, 0.6316], ["Ga", 0.2153, 0.9185, 0.7539], ["Y", 0.0852, 0.0649, 0.9149], ["O", 0.7793, 0.228, 0.3647], ["Ga", 0.1135, 0.5987, 0.6861], ["O", 0.794, 0.381, 0.7322], ["Ga", 0.2222, 0.7809, 0.5085], ["O", 0.7905, 0.9735, 0.6117], ["O", 0.0616, 0.3176, 0.7632], ["O", 0.8867, 0.5589, 0.8532], ["Ga", 0.7479, 0.8348, 0.6499], ["Y", 0.7219, 0.0683, 0.4711], ["O", 0.4335, 0.1819, 0.9217], ["Ga", 0.9184, 0.267, 0.2955], ["O", 0.3866, 0.5328, 0.1922], ["N", 0.9563, 0.7008, 0.0724], ["Y", 0.6968, 0.3732, 0.1604], ["O", 0.6325, 0.2503, 0.5586], ["O", 0.8845, 0.7568, 0.6636], ["O", 0.7114, 0.5653, 0.1562], ["O", 0.557, 0.9451, 0.5059], ["Y", 0.4499, 0.3141, 0.5609], ["O", 0.0169, 0.3137, 0.4108], ["O", 0.6578, 0.7162, 0.5841], ["O", 0.7412, 0.1892, 0.096], ["Ga", 0.5523, 0.8889, 0.3557], ["Ga", 0.6981, 0.3458, 0.4428], ["Ga", 0.3764, 0.079, 0.3017], ["O", 0.2833, 0.902, 0.8936], ["O", 0.66, 0.9915, 0.3044], ["O", 0.2348, 0.7128, 0.0925], ["Y", 0.5859, 0.5985, 0.4503], ["O", 0.1842, 0.6369, 0.5486], ["N", 0.4939, 0.4219, 0.8315], ["O", 0.4324, 0.9333, 0.2539], ["O", 0.3183, 0.5132, 0.9548], ["Y", 0.3012, 0.7062, 0.9054]]}, "run_times": ["r²SCAN and HSE06 on the channel's crystal in our DFT code (8 atoms): 8 s on 16 vCPUs (Intel Xeon).", "melt, quench and vibrations of the glass with PET-MAD, 6 runs (114 atoms): 1,025 to 2,283 s each on 4 vCPUs (AMD EPYC, Intel Xeon).", "r²SCAN relaxation of the glass in our DFT code, 6 runs (114 atoms): 193 to 865 s each on 16 vCPUs (AMD EPYC, Intel Xeon).", "levels of the glass in our DFT code, once with HSE06 and twice with dielectric-dependent PBE0, 6 runs (114 atoms): 347 to 786 s each on 16 vCPUs (AMD EPYC).", "melt and quench of the insulator on the channel with PET-MAD, 10 runs (289 atoms): 1,306 to 3,503 s each on 16 vCPUs (AMD EPYC).", "r²SCAN relaxation of the stack in our DFT code, 10 runs (385 atoms): 258 to 488 s each on 16 vCPUs (AMD EPYC, Intel Xeon)."]}